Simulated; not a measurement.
{"material": "amorphous Sc₀.₇Mg₀.₃O₁.₃₅ on monolayer WS₂", "family": "amorphous insulators on monolayer channels", "design": {"channel": "WS2", "host": "Sc", "guest": "Mg", "share": 0.3, "nitrogen": 0}, "what": "one periodic stack of amorphous Sc₀.₇Mg₀.₃O₁.₃₅ and monolayer WS₂, with two interfaces", "formula": "Mg16Sc38W12H8O77S24", "method": "A stack is periodic, with one perfect trigonal prismatic sheet of 12 formula units between the two faces of a film of the insulator. The film was melted and quenched alone by the learned potential PET-MAD, with every mass set to 25 u, and four hydrogens on each face, which extra anions balance (two H₂O in an oxide). Restraints kept it within 21 Å, the anions apart, and each hydrogen on an anion near its face. That potential, with D3's dispersion, laid the sheet on the film and set the stack's height. Then r²SCAN+rVV10 relaxed its atoms for up to about eight steps at Γ, and r²SCAN at one other k-point lined up the sheet and the film's middle by the potentials at their atoms. The insulator's edges are medians over 6 cells of the glass alone, which PET-MAD quenched and r²SCAN relaxed. They are from PBE0 with 1/ε∞ of exact exchange, in one snapshot of PET-MAD's zero-point and 300 K vibrations. The sheet is cut from the 2H crystal, as r²SCAN+rVV10 relaxes that. Its edges are the free sheet's in HSE06, each moved as spin–orbit coupling moves r²SCAN's. The code is our DFT code, but for the crystal, the spin–orbit shifts and the glass's ε∞, which are VASP's.", "check_against_measurements": {"summary": "This method failed its check, against 20 barriers for holes by photoemission on MoS₂ and WS₂ of one or more layers. A change of insulator was 1.31 eV off (root mean square), where 0.5 was allowed and predicting no change gives 1.28. The values were 1.0 eV off, and the worst, one each of TiO₂ and ZnO, 2.5 eV. Three changes of channel on silica were 0.95 eV off, against 0.57. Six conduction edges by internal photoemission were from 0.4 eV too low to 1.4 eV too high. These figures are from before hydrogen was tethered to the anions in the melt. The channel's gap, which the barrier for electrons subtracts, is unchecked, as are the density, the permittivity and the bonds.", "properties": {}}, "caveats": ["The barriers rest on the dipoles of the film's faces, which the potential and the assumed amount of hydrogen set, and the standard errors leave that out. The potential feels no long-range field, and nothing keeps a film unpolarised. So a stack's barriers are for the film's middle, between faces whose own can differ by 2 eV. An insulator that is grown on a sheet may meet it quite differently, and its screening of the sheet's gap isn't included.", "A stack has a gap if r²SCAN gives it over 0.3 eV at its one k-point. The others are averaged in, and the mean is unsound if they are the majority.", "By our own rule, a cell is partly crystallised if its cations' strongest Bragg peak is over half a perfect crystal's. Glassy ones have 0.15 to 0.4 of it, and some lie between.", "The hybrid's gaps of these glasses can miss those of real films by about 2 eV either way. Silica's is 9.9 eV against a measured 8.9 (Afanas'ev and Stesmans, 2000).", "The quick quench leaves defects in some films, such as molecules of water, or silicon with under four anions."], "this_stack": {"electron_barrier_ev": 3.044, "hole_barrier_ev": 0.711, "r2scan_gap_at_one_k_point_ev": 1.828}, "mean_of_all_stacks": {"electron_barrier_ev": 2.591, "hole_barrier_ev": 1.164, "percent_with_a_gap": 100.0}, "partly_crystallised": false, "strongest_bragg_peak_of_the_cations": 0.301, "closest_pair_across_without_hydrogen": {"atoms": "S–O", "angstrom": 3.12}, "hydrogens_on_no_anion": 0, "oxygens_with_two_or_more_hydrogens": 0, "quench_ps": 14.7, "structure_from_learned_potential": {"lattice_angstrom": [[10.97, 0.0, 0.0], [-5.485, 9.5, 0.0], [0.0, 0.0, 23.891]], "sites_fractional": [["W", 0.1817, 0.6627, 0.0643], ["S", 0.8464, 0.3291, 0.9986], ["S", 0.8457, 0.3273, 0.1291], ["W", 0.3474, 0.9962, 0.0635], ["S", 0.0149, 0.6619, 0.9997], ["S", 0.0147, 0.6661, 0.1278], ["W", 0.1794, 0.1615, 0.0624], ["S", 0.8463, 0.8285, 0.9974], ["S", 0.8505, 0.8315, 0.1269], ["W", 0.3457, 0.4955, 0.063], ["S", 0.0129, 0.1636, 0.9975], ["S", 0.0145, 0.1626, 0.1285], ["W", 0.5137, 0.8295, 0.0643], ["S", 0.179, 0.4959, 0.9983], ["S", 0.1799, 0.495, 0.1293], ["W", 0.5146, 0.3292, 0.0631], ["S", 0.1819, 0.9964, 0.9968], ["S", 0.1808, 0.9973, 0.1286], ["W", 0.6802, 0.6622, 0.0633], ["S", 0.3477, 0.33, 0.9973], ["S", 0.3458, 0.328, 0.1269], ["W", 0.8472, 0.9967, 0.0629], ["S", 0.5136, 0.663, 0.9983], ["S", 0.5106, 0.6604, 0.1286], ["W", 0.6794, 0.1614, 0.0641], ["S", 0.3471, 0.8285, 0.9984], ["S", 0.347, 0.8299, 0.1297], ["W", 0.8461, 0.4951, 0.0641], ["S", 0.5146, 0.1626, 0.9981], ["S", 0.5132, 0.163, 0.1293], ["W", 0.0158, 0.8317, 0.0625], ["S", 0.6818, 0.4966, 0.9981], ["S", 0.6799, 0.4963, 0.1289], ["W", 0.0131, 0.3288, 0.0638], ["S", 0.6795, 0.9956, 0.9983], ["S", 0.6816, 0.9951, 0.1299], ["Sc", 0.3252, 0.1599, 0.4309], ["O", 0.5478, 0.628, 0.3324], ["O", 0.1504, 0.2958, 0.3695], ["Sc", 0.2467, 0.6049, 0.4861], ["O", 0.4951, 0.1357, 0.4483], ["O", 0.698, 0.7388, 0.2349], ["O", 0.8434, 0.2454, 0.6233], ["O", 0.6557, 0.3784, 0.6637], ["Mg", 0.9775, 0.4093, 0.6694], ["Mg", 0.4377, 0.3479, 0.8094], ["O", 0.3363, 0.6503, 0.4099], ["O", 0.4304, 0.6718, 0.7943], ["Mg", 0.0094, 0.2156, 0.6054], ["Sc", 0.0848, 0.2394, 0.459], ["O", 0.7158, 0.313, 0.3923], ["O", 0.8317, 0.5637, 0.7528], ["O", 0.6372, 0.7764, 0.432], ["Sc", 0.0457, 0.6516, 0.7465], ["Sc", 0.7905, 0.6962, 0.3045], ["O", 0.0954, 0.0861, 0.2939], ["Sc", 0.645, 0.7594, 0.6524], ["Mg", 0.1931, 0.2279, 0.6829], ["Sc", 0.3031, 0.8199, 0.3967], ["O", 0.9663, 0.2149, 0.5282], ["Sc", 0.5128, 0.1335, 0.699], ["O", 0.3602, 0.1742, 0.3366], ["O", 0.6124, 0.5923, 0.7013], ["O", 0.8086, 0.894, 0.3348], ["O", 0.1076, 0.6551, 0.3708], ["O", 0.3471, 0.1705, 0.6571], ["O", 0.9082, 0.7673, 0.4519], ["O", 0.7844, 0.3254, 0.8407], ["Sc", 0.1686, 0.9627, 0.3203], ["O", 0.1, 0.0974, 0.6142], ["Sc", 0.6122, 0.6803, 0.7805], ["O", 0.3818, 0.4022, 0.611], ["O", 0.2538, 0.5864, 0.291], ["O", 0.3767, 0.4149, 0.2539], ["O", 0.7305, 0.2096, 0.7377], ["Sc", 0.9558, 0.1153, 0.336], ["O", 0.2805, 0.047, 0.5169], ["O", 0.2716, 0.1699, 0.842], ["Sc", 0.8071, 0.5963, 0.6616], ["Sc", 0.1178, 0.6683, 0.2863], ["O", 0.2385, 0.6777, 0.7356], ["O", 0.2841, 0.8721, 0.2984], ["O", 0.523, 0.9535, 0.3779], ["Sc", 0.9005, 0.5179, 0.394], ["O", 0.1338, 0.367, 0.6571], ["O", 0.7999, 0.8045, 0.8183], ["Sc", 0.0805, 0.6818, 0.5891], ["Mg", 0.7425, 0.9349, 0.2554], ["O", 0.8521, 0.1061, 0.4141], ["Mg", 0.9393, 0.3856, 0.5136], ["O", 0.4038, 0.5996, 0.5298], ["O", 0.5243, 0.2962, 0.5446], ["Sc", 0.2347, 0.5018, 0.768], ["O", 0.9568, 0.405, 0.3366], ["O", 0.5389, 0.9217, 0.5397], ["Mg", 0.4581, 0.4512, 0.5313], ["O", 0.0034, 0.6028, 0.6652], ["O", 0.7495, 0.5658, 0.3712], ["O", 0.5071, 0.2724, 0.754], ["O", 0.6297, 0.5464, 0.4901], ["O", 0.2175, 0.9489, 0.4011], ["Sc", 0.837, 0.6492, 0.8304], ["O", 0.3137, 0.3661, 0.7459], ["O", 0.933, 0.5809, 0.8796], ["O", 0.3537, 0.9149, 0.8329], ["O", 0.1378, 0.0661, 0.7399], ["O", 0.5395, 0.1013, 0.6129], ["O", 0.9681, 0.5015, 0.2341], ["O", 0.275, 0.2922, 0.4986], ["O", 0.5453, 0.85, 0.2752], ["O", 0.1177, 0.353, 0.8253], ["Mg", 0.491, 0.9893, 0.2965], ["O", 0.7885, 0.9793, 0.6262], ["Sc", 0.1842, 0.9658, 0.6726], ["Sc", 0.4471, 0.6344, 0.2661], ["O", 0.1298, 0.5348, 0.5635], ["O", 0.3243, 0.9678, 0.7294], ["O", 0.0124, 0.8053, 0.5551], ["Sc", 0.8514, 0.9142, 0.4405], ["Sc", 0.831, 0.3064, 0.2737], ["O", 0.0821, 0.4332, 0.451], ["Sc", 0.4052, 0.837, 0.7632], ["O", 0.49, 0.3632, 0.4116], ["Sc", 0.6924, 0.3051, 0.5932], ["Sc", 0.2944, 0.1892, 0.57], ["Sc", 0.2936, 0.525, 0.607], ["Sc", 0.7577, 0.0667, 0.5527], ["O", 0.614, 0.5208, 0.8243], ["Mg", 0.4752, 0.0734, 0.5265], ["Mg", 0.2328, 0.9857, 0.7981], ["O", 0.2204, 0.7712, 0.4799], ["Sc", 0.4818, 0.3861, 0.6853], ["O", 0.793, 0.9129, 0.5212], ["O", 0.9953, 0.7667, 0.2938], ["Mg", 0.707, 0.364, 0.7712], ["O", 0.0719, 0.0527, 0.444], ["Mg", 0.2607, 0.2694, 0.3091], ["O", 0.8476, 0.5155, 0.5816], ["Sc", 0.1114, 0.8831, 0.4772], ["O", 0.9588, 0.8305, 0.6763], ["O", 0.041, 0.811, 0.7913], ["O", 0.0155, 0.4466, 0.7503], ["Sc", 0.5744, 0.3194, 0.3347], ["Sc", 0.7618, 0.0619, 0.7011], ["Sc", 0.6701, 0.1235, 0.4199], ["Sc", 0.5911, 0.5783, 0.4086], ["O", 0.6934, 0.475, 0.2724], ["Mg", 0.5811, 0.7754, 0.5091], ["Sc", 0.8231, 0.6443, 0.5225], ["Mg", 0.1362, 0.2016, 0.794], ["Mg", 0.9191, 0.9026, 0.5959], ["O", 0.2497, 0.8521, 0.6207], ["Mg", 0.5935, 0.8232, 0.3586], ["O", 0.7196, 0.8598, 0.7259], ["O", 0.7433, 0.6947, 0.5999], ["Sc", 0.1646, 0.4887, 0.3669], ["O", 0.7202, 0.2183, 0.5112], ["O", 0.8554, 0.1385, 0.2706], ["Sc", 0.4452, 0.8876, 0.62], ["O", 0.9314, 0.1177, 0.758], ["O", 0.6212, 0.1932, 0.2879], ["Sc", 0.634, 0.3521, 0.4683], ["Sc", 0.9162, 0.2804, 0.7974], ["Sc", 0.9265, 0.9091, 0.751], ["O", 0.4437, 0.7049, 0.6381], ["O", 0.5421, 0.9526, 0.6991], ["O", 0.8558, 0.4952, 0.4753], ["H", 0.93, 0.5325, 0.2047], ["H", 0.654, 0.4534, 0.2352], ["H", 0.356, 0.3748, 0.2167], ["H", 0.7218, 0.7191, 0.1986], ["H", 0.8353, 0.4053, 0.8664], ["H", 0.3591, 0.8895, 0.8711], ["H", 0.262, 0.1643, 0.8821], ["H", 0.0049, 0.6184, 0.9083]]}, "structure_after_r2scan": {"lattice_angstrom": [[10.97, 0.0, 0.0], [-5.485, 9.5, 0.0], [0.0, 0.0, 23.891]], "sites_fractional": [["W", 0.247, 0.6869, 0.0415], ["S", 0.9139, 0.3539, 0.975], ["S", 0.9131, 0.3529, 0.1065], ["W", 0.4138, 0.021, 0.0411], ["S", 0.0814, 0.688, 0.9763], ["S", 0.08, 0.6867, 0.1072], ["W", 0.2463, 0.1868, 0.0409], ["S", 0.9136, 0.8534, 0.9752], ["S", 0.9124, 0.8534, 0.1066], ["W", 0.4129, 0.5204, 0.0404], ["S", 0.0796, 0.187, 0.9751], ["S", 0.0798, 0.187, 0.1066], ["W", 0.5801, 0.8534, 0.0408], ["S", 0.2461, 0.5207, 0.9749], ["S", 0.2469, 0.52, 0.1069], ["W", 0.5801, 0.3533, 0.0403], ["S", 0.2462, 0.0195, 0.9756], ["S", 0.2471, 0.0209, 0.107], ["W", 0.7459, 0.6867, 0.0406], ["S", 0.413, 0.3535, 0.9748], ["S", 0.4138, 0.3539, 0.1062], ["W", 0.9132, 0.0204, 0.0408], ["S", 0.5798, 0.6871, 0.9746], ["S", 0.5785, 0.686, 0.1063], ["W", 0.7465, 0.1872, 0.0405], ["S", 0.4133, 0.8535, 0.9756], ["S", 0.4141, 0.8541, 0.1069], ["W", 0.9137, 0.5203, 0.0409], ["S", 0.5797, 0.1865, 0.9746], ["S", 0.5806, 0.1878, 0.1066], ["W", 0.0799, 0.8536, 0.0416], ["S", 0.7475, 0.5208, 0.9747], ["S", 0.7462, 0.5199, 0.1063], ["W", 0.0801, 0.3538, 0.0409], ["S", 0.7466, 0.0202, 0.9749], ["S", 0.7465, 0.0204, 0.1065], ["Sc", 0.3037, 0.1509, 0.4382], ["O", 0.5234, 0.6229, 0.335], ["O", 0.117, 0.2884, 0.3734], ["Sc", 0.2339, 0.5922, 0.4976], ["O", 0.4802, 0.1287, 0.4525], ["O", 0.7193, 0.7654, 0.2343], ["O", 0.8282, 0.236, 0.6326], ["O", 0.6431, 0.3748, 0.6686], ["Mg", 0.9688, 0.4088, 0.674], ["Mg", 0.4238, 0.3425, 0.8161], ["O", 0.3251, 0.6378, 0.4205], ["O", 0.4133, 0.6651, 0.8012], ["Mg", 0.9972, 0.2146, 0.6116], ["Sc", 0.0663, 0.23, 0.4667], ["O", 0.6852, 0.2861, 0.3827], ["O", 0.8107, 0.5572, 0.7594], ["O", 0.618, 0.7693, 0.4378], ["Sc", 0.0265, 0.6376, 0.7593], ["Sc", 0.7499, 0.6838, 0.3121], ["O", 0.0579, 0.0628, 0.3009], ["Sc", 0.6312, 0.7522, 0.6599], ["Mg", 0.1798, 0.2213, 0.6894], ["Sc", 0.298, 0.8171, 0.4141], ["O", 0.9487, 0.2091, 0.5348], ["Sc", 0.4951, 0.1252, 0.7046], ["O", 0.3197, 0.1603, 0.3428], ["O", 0.5976, 0.5859, 0.7097], ["O", 0.7781, 0.8843, 0.3427], ["O", 0.1165, 0.6728, 0.3825], ["O", 0.3314, 0.161, 0.6641], ["O", 0.9033, 0.7538, 0.4536], ["O", 0.7702, 0.3252, 0.849], ["Sc", 0.1411, 0.947, 0.3306], ["O", 0.0845, 0.0925, 0.6197], ["Sc", 0.5955, 0.6743, 0.7878], ["O", 0.3693, 0.3924, 0.6187], ["O", 0.2249, 0.5761, 0.2997], ["O", 0.337, 0.4022, 0.2554], ["O", 0.709, 0.1968, 0.7467], ["Sc", 0.93, 0.1049, 0.346], ["O", 0.2702, 0.0437, 0.5237], ["O", 0.2566, 0.1627, 0.8477], ["Sc", 0.7943, 0.5927, 0.669], ["Sc", 0.0808, 0.6474, 0.2953], ["O", 0.2186, 0.6678, 0.7436], ["O", 0.2402, 0.8617, 0.2906], ["O", 0.4999, 0.9442, 0.3792], ["Sc", 0.9018, 0.5926, 0.4002], ["O", 0.1228, 0.3618, 0.6647], ["O", 0.7858, 0.7949, 0.8257], ["Sc", 0.0689, 0.6762, 0.5956], ["Mg", 0.7229, 0.9354, 0.2653], ["O", 0.8322, 0.0937, 0.4241], ["Mg", 0.9124, 0.3766, 0.5138], ["O", 0.3946, 0.5912, 0.5389], ["O", 0.5168, 0.296, 0.5475], ["Sc", 0.2163, 0.4929, 0.7759], ["O", 0.9442, 0.4519, 0.3449], ["O", 0.5272, 0.915, 0.5432], ["Mg", 0.4496, 0.4435, 0.5398], ["O", 0.9878, 0.6014, 0.6733], ["O", 0.7066, 0.56, 0.3805], ["O", 0.4929, 0.2678, 0.7604], ["O", 0.6131, 0.5434, 0.493], ["O", 0.2094, 0.9411, 0.4106], ["Sc", 0.8201, 0.6393, 0.836], ["O", 0.299, 0.3612, 0.7536], ["O", 0.9792, 0.5889, 0.8543], ["O", 0.3327, 0.9021, 0.8394], ["O", 0.1219, 0.0617, 0.7457], ["O", 0.5259, 0.0968, 0.6172], ["O", 0.9263, 0.4815, 0.2399], ["O", 0.2578, 0.2843, 0.506], ["O", 0.5189, 0.8375, 0.2756], ["O", 0.0983, 0.3431, 0.8335], ["Mg", 0.4519, 0.9712, 0.2965], ["O", 0.7637, 0.9653, 0.631], ["Sc", 0.166, 0.9553, 0.6802], ["Sc", 0.4081, 0.6218, 0.2726], ["O", 0.125, 0.5317, 0.5751], ["O", 0.3087, 0.9614, 0.7365], ["O", 0.993, 0.7963, 0.561], ["Sc", 0.8325, 0.9005, 0.4444], ["Sc", 0.7897, 0.3067, 0.2958], ["O", 0.0711, 0.4251, 0.4611], ["Sc", 0.3884, 0.8288, 0.7679], ["O", 0.4627, 0.349, 0.4164], ["Sc", 0.6804, 0.3003, 0.5981], ["Sc", 0.2794, 0.1821, 0.5777], ["Sc", 0.2852, 0.5196, 0.6163], ["Sc", 0.7442, 0.0572, 0.5568], ["O", 0.5992, 0.5153, 0.8342], ["Mg", 0.4698, 0.0775, 0.5317], ["Mg", 0.2174, 0.98, 0.804], ["O", 0.2039, 0.7597, 0.4942], ["Sc", 0.4694, 0.3802, 0.6923], ["O", 0.7838, 0.9017, 0.5262], ["O", 0.9534, 0.7347, 0.321], ["Mg", 0.6918, 0.3553, 0.777], ["O", 0.0561, 0.0433, 0.4483], ["Mg", 0.2201, 0.2525, 0.3115], ["O", 0.8417, 0.506, 0.5831], ["Sc", 0.1015, 0.8791, 0.487], ["O", 0.9342, 0.8271, 0.6815], ["O", 0.0251, 0.8111, 0.7942], ["O", 0.9959, 0.4311, 0.7551], ["Sc", 0.5306, 0.2977, 0.3366], ["Sc", 0.7438, 0.056, 0.7063], ["Sc", 0.6474, 0.1133, 0.4224], ["Sc", 0.541, 0.563, 0.415], ["O", 0.6588, 0.4656, 0.2795], ["Mg", 0.5706, 0.7649, 0.5167], ["Sc", 0.8057, 0.6326, 0.5281], ["Mg", 0.1211, 0.1956, 0.8004], ["Mg", 0.9012, 0.8944, 0.6016], ["O", 0.2353, 0.8478, 0.6279], ["Mg", 0.5703, 0.8147, 0.3641], ["O", 0.6994, 0.8537, 0.7342], ["O", 0.7225, 0.6791, 0.6053], ["Sc", 0.1361, 0.4868, 0.3782], ["O", 0.7045, 0.2113, 0.5157], ["O", 0.8195, 0.1401, 0.2889], ["Sc", 0.4317, 0.883, 0.6238], ["O", 0.9142, 0.1109, 0.7639], ["O", 0.5724, 0.1788, 0.2847], ["Sc", 0.6194, 0.3507, 0.4672], ["Sc", 0.8976, 0.2697, 0.8036], ["Sc", 0.9099, 0.9047, 0.7571], ["O", 0.4315, 0.7022, 0.6461], ["O", 0.5239, 0.947, 0.7034], ["O", 0.8337, 0.487, 0.4741], ["H", 0.8995, 0.4964, 0.2034], ["H", 0.648, 0.4451, 0.2401], ["H", 0.3786, 0.3725, 0.227], ["H", 0.7656, 0.7573, 0.2016], ["H", 0.8413, 0.4087, 0.8684], ["H", 0.3514, 0.8839, 0.8768], ["H", 0.2482, 0.1551, 0.8878], ["H", 0.0636, 0.6601, 0.8722]]}, "definitions": "The barrier for holes is the channel's valence edge less the insulator's, and that for electrons is the insulator's conduction edge less the channel's. By our own rule, the glass's valence edge passes over one filled level for every 20 anions, which in oxides usually puts it 0.2 to 0.7 eV under the highest, and with nitrogen can put it further. Its conduction edge passes over up to as many empty levels that are spread over fewer than ten atoms.", "run_times": ["r²SCAN and HSE06 on the channel in our DFT code, 2 runs (3 to 12 atoms): 22 to 28 s each on 16 vCPUs (AMD EPYC, Intel Xeon).", "melt, quench and vibrations of the glass with PET-MAD, 6 runs (113 atoms): 2,331 to 2,720 s each on 4 vCPUs (AMD EPYC).", "r²SCAN relaxation of the glass in our DFT code, 6 runs (113 atoms): 90 to 636 s each on 16 vCPUs (AMD EPYC).", "levels of the glass in our DFT code, once with HSE06 and twice with dielectric-dependent PBE0, 6 runs (113 atoms): 336 to 521 s each on 16 vCPUs (AMD EPYC).", "melt and quench of the film with PET-MAD, 16 runs (139 atoms): 885 to 2,662 s each on 4 vCPUs (AMD EPYC, Intel Xeon).", "relaxation of the sheet on the film with PET-MAD and D3, 16 runs (175 atoms): 467 to 805 s each on 4 vCPUs (AMD EPYC).", "r²SCAN+rVV10 relaxation of the stack in our DFT code, 16 runs (175 atoms): 71 to 154 s each on 16 vCPUs (AMD EPYC, Intel Xeon)."]}